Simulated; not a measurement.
{"formula": "SrBi4Ti4O15", "space_group": "Cmc2_1", "property": "band gap", "method": {"name": "HSE06, without phonons or spin–orbit coupling, but for the values that name the coupling", "program": "dft"}, "notes": ["HSE06's band edges were sought on its k-mesh, at points where the ground state's bands lie at or near their edges, and where its own levels pointed to a narrower gap. So a place that symmetry doesn't fix is usually taken from those bands, and is only rough.", "The change that spin–orbit coupling makes to the gap is from HSE06 made self-consistent with it.", "HSE06's band edges weren't searched for again with the coupling, so its gap with that may really be narrower.", "Coordinates of k are in the reciprocal axes of the conventional cell."], "caution": "The crystal's structure or ground state is in some doubt; see the notes after the results.", "values": {"band_gap_eV": 4.09, "gap_type": "indirect", "valence_top_at": "near k = (1, 0.2, 0)", "conduction_bottom_at": "Γ", "least_direct_gap_eV": 4.16, "least_direct_gap_at": "zone-boundary point k = (1, 0, 0)", "band_gap_with_spin_orbit_eV": 3.69, "least_direct_gap_with_spin_orbit_eV": 3.76}, "structure": {"cell": {"a": 40.734, "b": 5.464, "c": 5.511}, "sites": [["Sr", "4a", 0, 0.2446, -0.0098], ["Bi", "8b", 0.1019, 0.2465, 0.0404], ["Bi", "8b", 0.2189, 0.2747, 0.0687], ["Ti", "8b", 0.0478, 0.2504, 0.4886], ["Ti", "8b", 0.1509, 0.2495, 0.4901], ["O", "4a", 0, 0.2964, 0.458], ["O", "8b", 0.0428, 0.0215, 0.728], ["O", "8b", 0.0531, 0.4721, 0.1809], ["O", "8b", 0.0955, 0.1912, 0.441], ["O", "8b", 0.1371, 0.4832, 0.7332], ["O", "8b", 0.1473, 0.0363, 0.1839], ["O", "8b", 0.1934, 0.3081, 0.4766], ["O", "8b", 0.2499, 0.013, 0.2857]], "relaxed_in": "r²SCAN", "starting_structure": "a calculated one from the Materials Project"}, "ground_state": {"method": "r²SCAN", "program": "dft", "energy_above_hull_meV_per_atom": 3, "band_gap_eV": 2.99, "band_gap_with_spin_orbit_eV": 2.82, "magnetic_order": "none"}, "notes_on_the_results": {"notes": ["At their nearest, the two edges' k-points lie 0.28 Å⁻¹ apart.", "The remaining notes are on the crystal's structure and ground state.", "The ground state's band edges weren't searched for again with spin–orbit coupling, so its gap with that may be too wide."], "on_the_method": {"known_error": "In our tests on 35 oxides of early transition metals to which it gave over 4 eV, HSE06's gap was always wider than the measured one, mostly an edge of absorption, by 1.0 eV on average."}}, "run_times": {"this_property": ["HSE06 single point with band energies (48 atoms, 20 k-points, bands at 5 k-points): 1.7 min on 32 vCPUs (AMD EPYC).", "HSE06 single point with band energies (48 atoms, 9 k-points, bands at 3 k-points): 78 s on 16 vCPUs (AMD EPYC).", "HSE06+SOC single point with band energies (48 atoms, 9 k-points, bands at 3 k-points): 6.5 min on 32 vCPUs (AMD EPYC).", "Together these used 4.7 vCPU-hours."]}}